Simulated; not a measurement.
{"material": "amorphous B₆₃N₂₀H₁₇ at 2.378 g/cm³", "family": "covalent amorphous films", "design": {"base": "B", "second": "N", "second_percent": 20, "third": "H", "third_percent": 17, "fourth": null, "fourth_percent": 0, "packing": 89}, "nominal_atomic_percent": {"B": 63.0, "H": 17.0, "N": 20.0}, "method": "One cell of this glass, which learned potentials quenched from the melt and DFT then relaxed. One cell's values scatter about the glass's. Springs hindered gas molecules from forming while it was hot, and where there is Si they also hinder any O from bonding to C or H. The density is an input. So fast a quench leaves far more dangling bonds than a real film has, and the composition may really crystallise or unmix. VASP then calculated the cells in r²SCAN+rVV10 at one k-point, without spin. A cell counts as relaxed if no force is over 0.15 eV/Å. A learned potential proposes how the ions follow a strain or a field, and directions in which it slides are pinned. That can leave one cell's modulus a fifth too high. The moduli are Voigt's averages, an upper bound. Neighbours are counted within 0.4 Å of the sum of their covalent radii but not across four-membered rings, and their means are over the atoms other than hydrogen. The mean bond length averages each kind of bond's median, and leaves out bonds to hydrogen. The formation energy is from the elements' crystals and molecules, whose runs had their own cutoff and k-meshes, with no correction. The electrons' responses are plain r²SCAN's. The spectrum is of independent electrons on a finer mesh, with the empty bands raised by HSE06's shift. The index is at 633 nm, from ε∞ in a finite field, with that spectrum's dispersion. A defect's absorption can pull a cell's index below √ε∞.", "check_against_measurements": {"summary": "Against measurements on deposited films, at their measured densities, this method's mean error, and its root-mean-square error in a change, were: Young's modulus 15% high and 31% (9 cases, and 4 with no value); index 31% high and 76% (10 cases, and 7 with no value); dielectric constant κ 4% low and 23% (13 cases, and 1 with no value). Over amorphous materials of all sorts, they were 1% high and 2% for 50 bond lengths, and 1% high and 13% for 53 coordination numbers. The index did no better than predicting no change. No formation energy or thermal conductivity was compared.", "properties": {"Young's modulus": {"bar": "missed, with an error in a change of 31%, against a bar of 22% and 143% for predicting no change", "least_change_taken_as_resolved": "37%"}, "dielectric constant κ": {"bar": "missed, with an error in a change of 23%, against a bar of 15% and 40% for predicting no change", "least_change_taken_as_resolved": "27%"}, "mean bond length": {"bar": "missed, with an error in a change of 2.7% among films, against a bar of 2% and 22% for predicting no change", "least_change_taken_as_resolved": "4%"}, "mean coordination number": {"bar": "missed, with an error in a change of 13% (15% among films), against a bar of 10% and 69% for predicting no change", "least_change_taken_as_resolved": "17%"}}, "failed": {"refractive index": "an error in a change of 76%, against a bar of 3.5% and 18% for predicting no change"}}, "caution": "Some of these results are doubtful; see the notes after them.", "atoms_in_the_cell": {"B": 72, "H": 19, "N": 23}, "density_g_per_cm3": 2.378, "youngs_modulus_gpa": 326.503, "mean_coordination": 4.726, "mean_bond_length_angstrom": 1.673, "formation_energy_ev_per_atom": -0.303, "pressure_gpa": 6.707, "static_dielectric_constant": 8.672, "refractive_index": 2.247, "bulk_modulus_gpa": 193.026, "shear_modulus_gpa": 134.023, "electronic_dielectric_constant": 6.669, "hse06_gap_between_levels_at_gamma_ev": 0.831, "failures": [], "structure_from_the_learned_potential": {"cubic_cell_side_angstrom": 9.212, "positions_angstrom": {"B": [[8.642, 0.41, 8.011], [5.628, 1.144, 1.244], [8.943, 7.563, 5.89], [7.278, 4.219, 0.552], [7.374, 5.599, 3.361], [5.717, 6.043, 0.218], [0.041, 3.643, 4.292], [3.825, 2.552, 7.017], [8.837, 5.832, 5.698], [0.938, 0.955, 7.478], [5.998, 1.738, 8.043], [5.824, 4.178, 7.482], [0.998, 2.612, 7.213], [8.636, 5.069, 7.276], [1.514, 4.855, 0.564], [5.851, 4.748, 4.998], [1.059, 8.672, 3.353], [0.669, 2.285, 0.824], [1.229, 6.648, 5.758], [1.153, 7.875, 6.92], [5.667, 3.672, 0.667], [5.651, 0.472, 3.799], [8.232, 7.477, 0.922], [5.507, 3.044, 3.166], [8.759, 1.636, 6.774], [0.075, 3.611, 2.489], [4.056, 7.223, 8.17], [4.902, 5.57, 2.653], [8.54, 6.393, 8.459], [2.95, 5.546, 4.831], [2.058, 6.132, 2.569], [7.673, 1.887, 8.111], [8.404, 1.291, 0.382], [0.999, 5.152, 6.521], [3.879, 5.266, 6.338], [8.385, 2.998, 0.07], [0.794, 5.408, 8.3], [5.748, 9.081, 6.206], [1.805, 7.725, 2.212], [0.762, 3.451, 8.744], [1.302, 2.341, 2.417], [1.738, 1.984, 8.633], [7.808, 3.88, 3.239], [0.704, 5.179, 2.02], [8.381, 6.407, 2.248], [8.015, 4.797, 4.662], [7.529, 5.971, 0.576], [0.723, 0.634, 0.037], [8.709, 7.942, 7.582], [5.767, 7.309, 4.375], [1.244, 1.047, 3.504], [8.709, 3.189, 7.565], [5.508, 2.318, 5.564], [0.025, 7.891, 2.298], [7.381, 4.027, 8.056], [5.521, 7.905, 1.92], [1.958, 3.679, 6.485], [2.946, 0.253, 7.912], [8.156, 4.805, 1.858], [5.808, 8.551, 8.68], [1.904, 6.387, 7.38], [1.402, 4.216, 3.292], [3.468, 3.912, 1.732], [2.635, 9.1, 3.11], [7.791, 6.592, 6.894], [8.535, 9.105, 1.283], [8.887, 0.258, 3.011], [1.692, 4.383, 4.992], [0.838, 7.189, 8.542], [6.104, 6.631, 6.776], [0.95, 8.208, 0.684], [3.636, 4.728, 8.466]], "H": [[3.92, 8.769, 0.283], [0.015, 2.617, 4.819], [2.141, 0.283, 5.881], [2.136, 6.798, 4.911], [3.468, 1.96, 6.015], [8.376, 1.405, 5.691], [3.094, 2.924, 3.524], [1.36, 1.377, 4.648], [7.159, 4.31, 5.41], [4.303, 1.364, 2.715], [2.197, 8.158, 1.093], [3.885, 1.784, 9.037], [3.176, 0.431, 2.177], [8.552, 8.33, 5.089], [3.615, 6.939, 3.438], [7.932, 0.573, 3.633], [2.283, 3.275, 5.264], [6.976, 2.968, 3.082], [3.308, 8.816, 4.06]], "N": [[3.2, 1.686, 8.27], [5.684, 0.91, 5.169], [5.72, 7.693, 5.755], [5.521, 7.116, 8.293], [5.683, 8.313, 3.337], [5.105, 4.661, 8.798], [2.557, 3.291, 2.739], [4.916, 4.011, 2.117], [2.918, 4.508, 0.554], [5.535, 2.162, 0.296], [5.692, 8.942, 0.892], [3.432, 8.418, 8.678], [5.444, 5.233, 6.381], [1.931, 9.19, 6.837], [3.295, 3.966, 7.101], [5.356, 3.374, 4.583], [5.785, 0.269, 7.616], [5.163, 6.546, 1.555], [3.374, 5.943, 3.36], [5.368, 2.683, 7.02], [5.341, 1.531, 2.74], [5.872, 5.834, 3.864], [3.345, 6.147, 7.594]]}}, "structure_relaxed_by_dft": {"cubic_cell_side_angstrom": 9.212, "positions_angstrom": {"B": [[8.683, 0.396, 7.957], [5.569, 1.153, 1.266], [9.021, 7.516, 5.84], [7.307, 4.118, 0.593], [7.352, 5.607, 3.396], [5.734, 6.044, 0.212], [0.051, 3.796, 4.379], [3.87, 2.558, 7.009], [8.86, 5.774, 5.702], [0.977, 0.94, 7.364], [6.05, 1.745, 8.055], [5.843, 4.184, 7.501], [1.024, 2.61, 7.142], [8.664, 5.071, 7.306], [1.501, 4.823, 0.607], [5.818, 4.767, 5.017], [0.911, 8.719, 3.195], [0.849, 2.137, 0.749], [1.332, 6.587, 5.736], [1.207, 7.85, 6.886], [5.669, 3.661, 0.679], [5.567, 0.479, 3.81], [8.082, 7.322, 0.807], [5.425, 3.06, 3.199], [8.768, 1.659, 6.718], [0.091, 3.604, 2.674], [4.087, 7.228, 8.177], [4.89, 5.586, 2.661], [8.569, 6.415, 8.455], [3.022, 5.69, 4.883], [2.042, 6.08, 2.683], [7.714, 1.9, 8.093], [8.5, 1.251, 0.348], [1.042, 5.132, 6.572], [3.927, 5.3, 6.384], [8.468, 2.969, 0.12], [0.819, 5.409, 8.314], [5.753, 9.092, 6.21], [1.751, 7.673, 2.225], [0.824, 3.379, 8.725], [1.171, 2.371, 2.331], [1.808, 1.934, 8.527], [7.8, 3.882, 3.344], [0.631, 5.184, 2.03], [8.361, 6.331, 2.212], [7.953, 4.815, 4.729], [7.471, 5.85, 0.571], [0.84, 0.586, 9.153], [8.763, 7.943, 7.535], [5.724, 7.312, 4.381], [1.059, 1.062, 3.486], [8.741, 3.208, 7.58], [5.464, 2.328, 5.576], [9.165, 7.851, 2.122], [7.379, 3.998, 8.13], [5.442, 7.906, 1.927], [2.006, 3.698, 6.451], [3.005, 0.229, 7.831], [8.125, 4.665, 1.905], [5.829, 8.554, 8.682], [1.938, 6.371, 7.402], [1.398, 4.354, 3.353], [3.448, 3.921, 1.796], [2.496, 9.13, 3.225], [7.832, 6.609, 6.876], [8.345, 8.974, 1.121], [8.736, 0.297, 2.759], [1.755, 4.57, 5.03], [0.903, 7.182, 8.536], [6.139, 6.651, 6.785], [1.108, 8.206, 0.622], [3.643, 4.71, 8.497]], "H": [[3.962, 8.806, 0.227], [0.187, 2.81, 4.964], [2.233, 0.205, 5.784], [2.424, 6.933, 5.108], [3.517, 2.007, 5.97], [8.316, 1.443, 5.649], [3.03, 2.924, 3.577], [0.89, 1.34, 4.633], [7.125, 4.277, 5.464], [4.223, 1.416, 2.736], [2.307, 8.167, 1.181], [3.946, 1.754, 8.969], [3.114, 0.408, 2.319], [8.662, 8.292, 5.013], [3.657, 6.985, 3.383], [7.787, 0.635, 3.387], [2.268, 3.36, 5.252], [7.043, 2.916, 3.252], [3.126, 8.776, 4.195]], "N": [[3.273, 1.659, 8.178], [5.649, 0.919, 5.172], [5.716, 7.705, 5.758], [5.543, 7.127, 8.287], [5.564, 8.318, 3.35], [5.101, 4.657, 8.82], [2.53, 3.328, 2.788], [4.909, 4.021, 2.136], [2.899, 4.489, 0.595], [5.507, 2.154, 0.312], [5.661, 8.946, 0.914], [3.444, 8.413, 8.654], [5.463, 5.25, 6.409], [1.991, 9.169, 6.749], [3.332, 3.961, 7.11], [5.296, 3.396, 4.603], [5.803, 0.276, 7.62], [5.105, 6.557, 1.542], [3.406, 5.988, 3.383], [5.405, 2.703, 7.025], [5.262, 1.551, 2.761], [5.835, 5.842, 3.877], [3.382, 6.14, 7.619]]}}, "notes_on_the_results": {"known_limit": "A later test found that the cells of amorphous B₆₃N₂₀H₁₇ at 2.378 g/cm³ (a packing of 89) have partly unmixed. On average, N is 38% of the atoms in a cell's richer half and 3% in the other, where a random mix would give about 26% and 14%. The means over the cells may therefore depend on their size, and needn't be a uniform film's. "}, "run_times": ["melt and quenches on learned NEPs in LAMMPS, and an anneal on PET-MAD-S 1.6, 6 runs (114 to 116 atoms): 4,478 to 5,058 s each on 4 vCPUs (Intel Xeon).", "r²SCAN+rVV10 relaxation in VASP, 5 runs (114 to 116 atoms): 495 to 1,157 s each on 16 vCPUs (AMD EPYC).", "r²SCAN response to a field in VASP, 4 runs (114 to 116 atoms): 356 to 977 s each on 16 vCPUs (AMD EPYC, Intel Xeon).", "r²SCAN+rVV10 force constants in VASP, 3 runs (114 to 116 atoms): 516 to 598 s each on 16 vCPUs (AMD EPYC, Intel Xeon).", "r²SCAN+rVV10 elastic constants in VASP, 5 runs (114 to 116 atoms): 809 to 1,992 s each on 16 vCPUs (AMD EPYC, Intel Xeon).", "HSE06 levels in VASP, 4 runs (114 to 116 atoms): 58 to 84 s each on 16 vCPUs (AMD EPYC, Intel Xeon).", "r²SCAN optical spectrum in VASP, 4 runs (114 to 116 atoms): 276 to 293 s each on 16 vCPUs (AMD EPYC).", "r²SCAN+rVV10 force constants in VASP, with no result: 354 s on 16 vCPUs (AMD EPYC)."]}